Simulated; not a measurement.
{"formula": "HfTi3", "space_group": "Pmmn", "property": "Bader charges", "method": {"name": "r²SCAN, with Bader's analysis of the density", "program": "our DFT code", "known_error": "In our tests on over 100 crystals, our DFT code's and VASP's mean charges of an element differed by 0.01 e in the median, and by about 0.3 e at most, in perchlorates, where our DFT code's match a calculation with all the electrons."}, "notes": ["Sites are numbered by element in the order of the structure's list, and are given only where an element's atoms differ by 0.05 e or more.", "A Bader charge is not an oxidation state: in a salt it's usually smaller, and in an alloy it also counts how the atoms share the space.", "Our own script averages the atoms' charges, and gives any maximum of the density on a bond between two like atoms of a non-metal or metalloid to those atoms.", "Electrons between the atoms, as in an electride, count as an atom's unless the density has a maximum there.", "The values leave out spin–orbit coupling."], "values": {"mean_charges_e": {"Hf": -0.7, "Ti": 0.23}, "charges_of_unlike_sites_e": {"Ti1": 0.27, "Ti2": 0.22}, "mean_basin_volumes_Å3": {"Hf": 25.3, "Ti": 16.3}}, "structure": {"origin_choice": 2, "cell": {"a": 4.73, "b": 6.012, "c": 5.228}, "sites": [["Hf", "2a", 0.25, 0.25, 0.1584], ["Ti", "2b", 0.25, 0.75, 0.1846], ["Ti", "4e", 0.25, 0.0039, 0.6604]], "relaxed_in": "r²SCAN", "starting_structure": "a calculated one from the Open Quantum Materials Database"}, "ground_state": {"method": "r²SCAN", "program": "our DFT code", "energy_above_hull_meV_per_atom": 44, "magnetic_order": "none"}, "run_times": {"this_property": ["Our DFT code, r²SCAN single point with Bader charges (8 atoms, 588 k-points): 76 s on 4 vCPUs (AMD EPYC)."]}}